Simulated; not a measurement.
{"step": "Al(CH3)F* → AlF* + CH3*", "face": "CoAl(110)", "about": "Part of a network of reactions for the thermal atomic layer deposition of CoAl on itself. The slab was cut from the crystal at rev-vdW-DF2's lattice (a = 2.839 Å), and is 6.2 Å thick, with its lowest 50% of atoms held and Al and Co outermost. It's the face that NiAl and RhAl have lowest in rev-vdW-DF2, and its surface energy is 5% above that of CoAl's own lowest, (210), at the middle of the film's range of chemical potentials. In rev-vdW-DF2's tests of this slab with Cl, CO and an adatom, a finer k-mesh than the energies' moved an energy of adsorption by up to 0.02 eV (0.8%), a wider cell (where the site was the same) by 0.006 eV (0.3%), and more held layers by 0.04 eV (1.9%), where the percentages are of those energies' mean size. The clean slab has no moment in rev-vdW-DF2, but r²SCAN+rVV10 has a magnetic state that is 41 meV an atom lower, which isn't used.", "method": "Plane-wave PAW DFT in our DFT code. rev-vdW-DF2 made the structures and vibrations, from starts that learned potentials proposed, and r²SCAN+rVV10, optB88-vdW and RPBE are single points on those structures. optB88-vdW is close kin to rev-vdW-DF2, so their agreement shows little, and RPBE has no dispersion, so it binds large fragments too weakly. A star marks what is adsorbed. Each fragment is alone in its cell on a clean face, where a film that grows is crowded and rough. Energies are electronic, with no zero-point energy unless they say so. The slab is Al32Co32, with its lowest 32 atoms held, in a cell of 0.91 nm² by 22.5 Å, with a dipole correction. Its k-mesh is 2×2 shifted for structures and 3×3 shifted for energies, which are extrapolated from a Gaussian smearing of 0.2 eV. Each energy had a search for lower electronic states. rev-vdW-DF2's also tested for a magnet, and the other methods have spin only where it found one. Wavenumbers are with the slab held still, so by the reduced mass the stretch of a bond to one of its atoms is too low, by up to about half where that atom is much the lighter. Reactants and products are each at their lowest found, and apart, from runs that aren't among those timed here. Atoms count as bonded within 1.22 times the sum of their covalent radii plus 0.1 Å, and hollows of different stacking aren't told apart.", "search": "The learned potential PET-MAD began 18 scans and 40 guesses with the bonds half made, and refined the lowest, which it also tried at 24 other places. Another learned potential climbed from 32 copies of the lowest tops. DFT tried 1 of the lowest paths, and a lower one may exist. Moves between sites and conformers are taken to be faster than the step. One calculator jumped between all these structures, which is the likely cause of any warning on its trajectory's energy.", "known_errors": ["Against 15 barriers of small molecules on Ru, Rh, Ir and NiAl, derived from measurements (three are those of functionals that match molecular beams, one of them RPBE), the mean absolute error was 0.41 eV (46% of the mean size) in rev-vdW-DF2, 0.50 (55%) in r²SCAN+rVV10, 0.35 (39%) in optB88-vdW and 0.16 (18%) in RPBE. On average rev-vdW-DF2 put the 7 from the gas 0.56 eV (77%) too low, the 5 splittings on the surface 0.29 eV (31%) too low and the 3 recombinations 0.28 eV (22%) too high. In rev-vdW-DF2, 29 differences between them of over 0.2 eV (0.87 on average) were 58% off, and 86% had the right sign. So rev-vdW-DF2 missed our pass mark (0.2 eV and 25%, with differences under 50% off and 85% right in sign). RPBE met it. Trends between faces are barely tested. No measured case had a halogen, a precursor or a large ligand, or was on Mo or a silicide.", "In all 26 whole reactions that were checked against tabulated enthalpies (of metal halides, carbonyls and RuO₄), all four methods put the way from the gaseous precursor to the film too far uphill, by a mean 1.6 to 1.9 eV a molecule (47% to 57% of the mean size). Their spread doesn't show this error, and how it's shared among the steps is unknown.", "A random 162 steps were searched again on PET-MAD alone, about three times as hard and from another seed. In rev-vdW-DF2 its top was over 0.1 eV lower (about 14% of a typical barrier) in 24, and that much higher in 11. Only 10 of the lower ones were converged saddles that lead to the products, and those were at most 0.5 eV lower.", "As a test of the program alone, VASP made r²SCAN+rVV10 single points on the same structures for 1099 steps of smaller fragments without spin. Its barriers differed from our DFT code's by a mean 0.004 eV (0.6% of their mean size), and by at most 0.03."], "outcome": "The top is a saddle that was converged on DFT's forces, with a negative curvature along its mode. DFT relaxations from its two sides gave the structures before and after it. Those could stop at 0.05 eV/Å, so either may be a shelf and no true minimum.", "top_above_the_reactants_eV": {"rev-vdW-DF2": 0.25, "r²SCAN+rVV10": 0.11, "optB88-vdW": 0.35, "RPBE": 0.37, "range": "0.26 eV, 96% of their mean size (0.24 eV without RPBE)"}, "reaction_energy_eV": {"rev-vdW-DF2": -0.3, "r²SCAN+rVV10": -0.5, "optB88-vdW": -0.14, "RPBE": -0.1, "range": "0.40 eV, 154% of their mean size (0.36 eV without RPBE)", "signs": "agree"}, "rates": {"about": "By transition-state theory, at kT/h over the highest in free energy of the top and the two sides, with no tunnelling, diffusion or count of equivalent paths. Where two fragments meet, a constant is per site, and is to be multiplied by both coverages. The adsorbate's atoms vibrate harmonically on a rigid slab, with imaginary modes and those under 50 cm⁻¹ raised to that, which understates the entropy of what is loosely bound.", "°C": [200, 300, 400], "forward": {"rev-vdW-DF2_zero_point_change_to_the_top_eV": -0.01, "rev-vdW-DF2_prefactor_over_the_top_at_300_°C_per_s": "6.1e+11", "log10_rate_constant_per_s": {"rev-vdW-DF2": [9.2, 9.6, 10.0], "r²SCAN+rVV10": [10.7, 10.9, 11.0], "optB88-vdW": [8.2, 8.8, 9.2], "RPBE": [7.9, 8.5, 9.0], "range": [2.8, 2.4, 2.0], "range_without_RPBE": [2.5, 2.1, 1.8]}}, "backward": {"rev-vdW-DF2_zero_point_change_to_the_top_eV": 0.03, "rev-vdW-DF2_prefactor_over_the_top_at_300_°C_per_s": "5.1e+12", "log10_rate_constant_per_s": {"rev-vdW-DF2": [6.6, 7.7, 8.4], "r²SCAN+rVV10": [6.0, 7.2, 8.0], "optB88-vdW": [7.2, 8.2, 8.9], "RPBE": [7.4, 8.3, 9.0], "range": [1.4, 1.1, 1.0], "range_without_RPBE": [1.2, 1.0, 0.9]}}}, "in_rev-vdW-DF2": {"apart": {"Al(CH3)F*": "Al to 2 Al and 2 Co; F to 1 Al", "AlF*": "Al to 2 Al and 2 Co", "CH3*": "C to 1 Al and 2 Co"}, "along_the_path": {"before": {"eV_against_the_top_on_the_structures_mesh": -0.01, "parting_Al1–C2_Å": 2.17, "bonded": "Al to 2 Al and 2 Co; C to 1 Co"}, "top": {"eV_against_the_top_on_the_structures_mesh": 0.0, "parting_Al1–C2_Å": 2.31, "bonded": "Al to 2 Al and 2 Co; C to 1 Co"}, "after": {"eV_against_the_top_on_the_structures_mesh": -0.34, "parting_Al1–C2_Å": 3.03, "bonded": "Al to 2 Al and 2 Co; C to 2 Co; H to 1 Co"}}, "at_the_top": {"bonds_to_the_slab_Å": {"Al1–Co(s)": [2.29, 2.39], "Al1–Al(s)": [2.79, 2.79], "C2–Co(s)": [2.14]}, "own_bonds_Å": {"Al1–C2": 2.31, "C2–H3": 1.11, "C2–H4": 1.11, "C2–H5": 1.11, "Al1–F6": 1.66}, "bader_charge_e": 0.51, "bader_charges_e": {"Al1": 1.83, "C2": -0.49, "H3": 0.01, "H4": 0.02, "H5": 0.01, "F6": -0.87}, "work_function_eV": {"clean": 5.0, "with_it": 5.23}, "d_band_centre_of_the_bonded_atoms_when_clean_eV": -0.72, "largest_move_of_a_slab_atom_Å": 0.25, "wavenumbers_cm-1": "56i 62 104 169 188 193 210 264 364 596 705 816 1214 1382 1401 2824 2891 2945", "structure_Å": "Al1 0.00 0.00 1.77; C2 1.37 1.84 2.08; H3 2.01 2.74 2.00; H4 0.53 2.18 2.72; H5 1.98 1.14 2.68; F6 -0.20 -0.24 3.41; Al(s) -1.59 1.33 -0.09; Al(s) 1.79 -1.07 -0.09; Co(s) 0.95 1.34 0.04; Co(s) -0.70 -1.00 -0.16"}}, "run_times": ["a search for a fragment's poses with the learned potential PET-MAD (70 atoms): 313 s on 16 vCPUs (AMD EPYC).", "a search for a step's saddles with the learned potential PET-MAD (70 atoms): 1,133 s on 16 vCPUs (AMD EPYC).", "rev-vdW-DF2 search for a saddle and its ends in our DFT code, with the learned potential PET-MAD choosing the steps (70 atoms): 220 s on 16 vCPUs (Intel Xeon).", "rev-vdW-DF2 relaxation of a slab in our DFT code (64 atoms): 17 s on 16 vCPUs (AMD EPYC).", "rev-vdW-DF2 single point on a slab in our DFT code, with a search for lower electronic states, 3 runs (64 to 70 atoms): 11 to 498 s each on 16 vCPUs (AMD EPYC).", "r²SCAN+rVV10 single point on a slab in our DFT code, with a search for lower electronic states, 2 runs (64 to 70 atoms): 62 to 97 s each on 16 vCPUs (AMD EPYC).", "optB88-vdW single point on a slab in our DFT code, with a search for lower electronic states, 2 runs (64 to 70 atoms): 23 to 47 s each on 16 vCPUs (AMD EPYC, Intel Xeon).", "RPBE single point on a slab in our DFT code, with a search for lower electronic states, 2 runs (64 to 70 atoms): 15 to 49 s each on 16 vCPUs (AMD EPYC, Intel Xeon).", "searches for saddles and their ends with a learned potential, and not DFT (70 atoms): 20 s on one shared H100.", "rev-vdW-DF2 force constants of an adsorbate by finite differences in our DFT code (70 atoms): 273 s on 16 vCPUs (AMD EPYC)."]}